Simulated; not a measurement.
{"formula": "InBF4", "space_group": "Pnma", "property": "dielectric response", "method": {"name": "r²SCAN perturbation theory, at 0 K", "program": "dft", "known_error": "In our tests against measurements, in r²SCAN, electronic permittivities of main-group and closed-shell compounds were typically 4% too high (65 crystals)."}, "notes": ["The indices and the reflectance, at normal incidence, hold well below the gap and above the vibrations, and the polarisability is by Clausius and Mossotti's relation. A single permittivity is a mean over directions, and the single index and the reflectance follow from the mean electronic permittivity. The principal indices are listed lowest first, and the birefringence is their spread.", "Tensors have x along a and y in the plane of a and b, and a Born tensor is that of the atom at its site's listed position, with a row for each direction of the field. An element's sites are numbered in the structure's order.", "The listed frequencies are harmonic, at Γ and transverse, with each degenerate set given once. Stability away from Γ wasn't calculated.", "The remaining notes are on the crystal's structure and ground state.", "The gap of a halide in r²SCAN is typically 25 to 35% too narrow, by our tests."], "values": {"static_permittivity": null, "electronic_permittivity": 2.49, "ionic_permittivity": null, "refractive_index": 1.58, "principal_refractive_indices": [1.576, 1.579, 1.58], "birefringence": 0.004, "reflectance_below_the_gap": 0.05, "electronic_polarisability_Å3_per_formula_unit": 7.33, "static_permittivity_tensor": null, "electronic_permittivity_tensor": [[2.49, 0, 0], [0, 2.5, 0], [0, 0, 2.48]], "born_charges_e": [{"site": "In", "mean": 1.82, "tensor": [[1.94, 0, 0.03], [0, 1.7, 0], [0.02, 0, 1.83]]}, {"site": "B", "mean": 2.52, "tensor": [[2.45, 0, 0.07], [0, 2.65, 0], [-0.07, 0, 2.46]]}, {"site": "F1", "mean": -1.08, "tensor": [[-0.99, 0, 0.38], [0, -0.89, 0], [0.36, 0, -1.35]]}, {"site": "F2", "mean": -1.01, "tensor": [[-1.4, 0, 0.44], [0, -0.72, 0], [0.41, 0, -0.9]]}, {"site": "F3", "mean": -1.13, "tensor": [[-1.0, 0.05, 0], [0.03, -1.36, 0.23], [0.04, 0.25, -1.02]]}], "infrared_active_frequencies_cm-1": [33, 43, 46, 51, 54, 62, 65, 72, 77, 86, 115, 343, 350, 356, 505, 507, 510, 515, 519, 760, 760, 993, 1017, 1021, 1071, 1136], "permittivity_that_each_adds": null, "other_optical_frequencies_cm-1": [26, 31, 33, 33, 37, 39, 45, 47, 56, 59, 61, 62, 68, 69, 74, 76, 77, 78, 82, 83, 84, 101, 342, 342, 343, 346, 347, 507, 510, 510, 512, 513, 513, 522, 761, 762, 996, 1000, 1010, 1019, 1039, 1075, 1093], "highest_polar_longitudinal_frequency_cm-1": 1143}, "structure": {"cell": {"a": 9.058, "b": 5.605, "c": 7.278}, "sites": [["In", "4c", 0.1839, 0.25, 0.1699], ["B", "4c", 0.0692, 0.25, 0.6847], ["F", "4c", 0.1858, 0.25, 0.5575], ["F", "4c", 0.4334, 0.25, 0.9038], ["F", "8d", 0.0818, 0.0457, 0.7971]], "relaxed_in": "r²SCAN", "starting_structure": "a measured one from the Crystallography Open Database"}, "ground_state": {"method": "r²SCAN", "program": "dft", "energy_above_hull_meV_per_atom": 0, "magnetic_order": "none"}, "notes_on_the_results": {"notes": ["The static permittivity is too unsure to count as a result. It rests on a polar vibration so soft, at 43 cm⁻¹, that a small error in the forces would change it by more than a fifth. As calculated, the static permittivity would be 20.3 along a, 16.3 along b and 19.2 along c, with a mean of 18.6. The lowest vibration that adds 0.1 or more is at 33 cm⁻¹ (kinetic energy 88% F). The polar vibrations' mean frequency, weighted by what each adds and taken over inverse squares, is only roughly 49 cm⁻¹.", "The lowest optical vibration's kinetic energy is 89% In and 10% F, and the highest one's 80% B and 20% F.", "The structure's symmetry forbids piezoelectricity."]}, "run_times": {"this_property": ["r²SCAN DFPT Γ-point phonons, permittivity and Born charges with their ground state (24 atoms, 24 k-points, 96-point k-mesh for the field's response in a reduced basis): 4.1 min on 16 vCPUs (AMD EPYC)."]}}